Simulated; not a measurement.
{"material": "Nb₆C₅ on InP(110)", "family": "metallic compounds on III–V and II–VI semiconductors", "design": {"semiconductor": "InP", "face": "(110)", "contact": "Nb6C5"}, "name": "Nb₆C₅ on InP(110)", "semiconductor": "InP", "semiconductor_face": "(110)", "contact": "Nb6C5", "contact_structure": "relaxed from COD 1536531", "contact_space_group": "C2/m", "spin": "none, so any magnetic order is left out", "terminating_element": null, "segregated_element": null, "method": "Periodic cells of alternating semiconductor and contact, each with two interfaces and its own orientation of the contact, which takes the strain. The learned potential PET-MAD chose each cell's endings and arrangement. Our DFT code then relaxed all but the semiconductor's middle in r²SCAN (PAW, 480 eV). A barrier joins r²SCAN's Fermi level to the bulk's HSE06 band edges through the electrostatic potential in that middle, with spin–orbit coupling in the valence edge. It and the interface energy are means of the cell's two interfaces. The interface energy is against the bulk semiconductor and the strained contact, whose strain energy is the learned potential's, at the chemical potentials given, which are in the middle of any range that is left free, and against the pure element for any added atoms. That with no reservoir has each cell at the potentials that favour it least, of those that the two crystals allow. A relaxation has settled once its forces are under 0.12 eV/Å and the next step promises under 0.03 eV, or once they are under 0.35 eV/Å and two steps have gained under 0.03 eV.", "check_against_measurements": {"summary": "This method failed its comparison with measurements on such contacts. Against 47 published barriers of cleanly laid contacts on III–V crystals, nearly all pure metals and two on an antimony-covered face, it was 0.30 eV off (root mean square), and 0.19 eV too low on average. The difference between two contacts on one crystal was 0.22 eV off, which is worse than the 0.17 eV of predicting none, though the difference between two semiconductors under one metal did beat that. These compounds, the ordered alloys and interface energies are unchecked. So these values are this method's, and aren't known to be a real contact's.", "properties": {}}, "notes": ["every interface is clean and at 0 K; the search lets the outer 3 to 4 Å of each crystal mix, which for a reactive metal can take up most or all of the contact, as that may be only 11 Å thick", "the search is short and can miss the lowest arrangement, and the barriers have no image lowering or band bending", "the k-mesh is shifted to leave out the zone's centre, so states at a band's very edge aren't sampled; a negative barrier means that the Fermi level lies in the band, and its size is rough", "VASP supplied the band edges' small steps from the k-mesh to the true extrema, and the spin–orbit shift"], "electron_barrier_eV": 0.21, "hole_barrier_eV": 1.12, "hse06_band_gap_eV": 1.34, "interface_energy_J_per_m2": 1.35, "interface_energy_with_no_reservoir_J_per_m2": 1.87, "values_are": "means over the cells", "cells_without_a_result": 0, "barrier_standard_error_eV": 0.11, "barrier_standard_error_is": "from these cells' scatter", "chemical_potentials_against_the_elements_eV": {"In": -0.38, "P": -0.38, "Nb": -0.69, "C": -0.83}, "cells": [{"contact_face": "(11-1)", "contact_strains_percent": [3.9, -4.6], "area_angstrom2": 98.6, "formula": "C48In51Nb67P51", "electron_barrier_eV": 0.32, "hole_barrier_eV": 1.02, "interface_energy_J_per_m2": 1.33, "rough_electron_barriers_at_the_semiconductors_upper_and_lower_faces_from_the_field_in_its_middle_eV": [0.39, 0.25], "k_mesh": [4, 2, 1], "largest_force_eV_per_angstrom": 0.031, "relaxation_settled": true, "thickest_mixed_layer_angstrom": 0.7, "contact_atoms": 115, "contact_atoms_over_3.6_angstrom_from_the_semiconductors": 77, "structure_from_the_learned_potential": {"lattice_angstrom": [[4.174, 5.904, 0.0], [-12.523, 5.904, 0.0], [0.129, 0.342, 40.905]], "species": ["Nb", "Nb", "Nb", "Nb", "Nb", "Nb", "C", "C", "C", "C", "C", "C", "Nb", "Nb", "Nb", "Nb", "Nb", "Nb", "C", "C", "C", "Nb", "Nb", "Nb", "Nb", "Nb", "Nb", "P", "P", "Nb", "In", "In", "P", "In", "P", "In", "P", "In", "P", "In", "P", "In", "In", "P", "In", "In", "P", "P", "In", "In", "P", "P", "In", "P", "In", "P", "P", "In", "P", "In", "In", "In", "In", "In", "In", "P", "P", "P", "P", "In", "In", "In", "In", "P", "P", "P", "P", "In", "In", "In", "In", "P", "P", "P", "P", "In", "In", "In", "In", "P", "P", "P", "P", "In", "In", "In", "In", "P", "P", "P", "P", "In", "In", "In", "In", "P", "P", "P", "P", "P", "In", "P", "In", "In", "In", "P", "P", "P", "In", "In", "P", "P", "In", "In", "In", "In", "P", "P", "P", "P", "Nb", "Nb", "Nb", "Nb", "Nb", "Nb", "C", "C", "C", "Nb", "Nb", "Nb", "Nb", "Nb", "Nb", "C", "C", "C", "C", "C", "C", "Nb", "Nb", "Nb", "Nb", "Nb", "Nb", "C", "C", "C", "C", "C", "C", "Nb", "Nb", "Nb", "Nb", "Nb", "Nb", "C", "C", "C", "Nb", "Nb", "Nb", "Nb", "Nb", "Nb", "C", "C", "C", "C", "C", "C", "Nb", "Nb", "Nb", "Nb", "Nb", "Nb", "C", "C", "C", "C", "C", "C", "Nb", "Nb", "Nb", "Nb", "Nb", "Nb", "C", "C", "C", "Nb", "Nb", "Nb", "Nb", "Nb", "Nb", "C", "C", "C", "C", "C", "C"], "cartesian_positions_angstrom": [[-4.573, 2.388, -18.334], [1.018, 2.36, -18.289], [-5.956, 8.275, -18.297], [0.397, 5.35, -18.174], [-10.743, 5.336, -18.095], [-5.179, 5.364, -18.124], [-6.292, 3.456, -17.546], [-1.405, 6.42, -17.52], [-0.686, 3.446, -17.503], [-6.969, 6.431, -17.444], [-0.039, 0.5, -17.422], [-7.639, 9.359, -17.365], [-2.467, 4.542, -17.028], [-8.058, 4.577, -16.928], [-1.849, 1.543, -16.875], [3.07, 4.591, -16.837], [-3.171, 7.447, -16.889], [-8.707, 7.445, -16.815], [-4.244, 5.584, -16.214], [1.282, 5.612, -16.176], [-9.867, 5.627, -16.132], [0.259, 3.82, -15.631], [-5.498, 3.821, -15.597], [-0.493, 6.651, -15.583], [-11.609, 6.668, -15.532], [-6.586, 9.654, -15.455], [-5.905, 6.719, -15.482], [-3.24, 2.854, -15.133], [-4.177, 8.786, -14.94], [-3.161, 5.25, -14.4], [-8.511, 5.72, -14.169], [-9.972, 8.701, -14.063], [-8.327, 10.792, -13.994], [-1.104, 2.176, -13.667], [-0.742, 4.982, -13.614], [-2.072, 8.174, -13.442], [-5.417, 5.309, -13.357], [-6.797, 8.101, -12.792], [-10.555, 7.614, -11.587], [-8.256, 11.729, -11.466], [-2.035, 1.396, -11.447], [-0.019, 5.916, -11.378], [-8.524, 6.091, -11.381], [-2.216, 7.29, -11.161], [-4.61, 6.296, -11.063], [-6.134, 8.661, -9.646], [-8.22, 10.207, -9.436], [-8.39, 4.497, -9.414], [-2.054, 2.983, -9.419], [2.107, 2.978, -9.395], [-4.182, 4.437, -9.355], [0.028, 4.446, -9.329], [-6.288, 3.064, -9.275], [-6.254, 7.399, -7.365], [-8.318, 11.766, -7.342], [-2.058, 1.474, -7.34], [-10.441, 7.391, -7.321], [-8.358, 5.936, -7.278], [-2.105, 7.388, -7.276], [0.002, 5.947, -7.265], [-4.185, 5.912, -7.259], [-6.262, 8.855, -5.218], [-6.262, 2.952, -5.218], [-10.436, 8.855, -5.218], [-2.087, 2.952, -5.218], [-8.349, 4.428, -5.218], [-4.174, 4.428, -5.218], [-8.349, 10.331, -5.218], [0.0, 4.428, -5.218], [-8.349, 5.904, -3.131], [-4.174, 5.904, -3.131], [-12.524, 5.904, -3.131], [0.0, 5.904, -3.131], [-6.262, 7.38, -3.131], [-2.087, 7.38, -3.131], [-10.436, 7.38, -3.131], [-2.087, 1.476, -3.131], [-6.262, 8.855, -1.044], [-6.262, 2.952, -1.044], [-10.436, 8.855, -1.044], [-2.087, 2.952, -1.044], [-8.349, 4.428, -1.044], [-4.174, 4.428, -1.044], [-8.349, 10.331, -1.044], [0.0, 4.428, -1.044], [-8.349, 5.904, 1.044], [-4.174, 5.904, 1.044], [-12.524, 5.904, 1.044], [0.0, 5.904, 1.044], [-6.262, 7.38, 1.044], [-2.087, 7.38, 1.044], [-10.436, 7.38, 1.044], [-2.087, 1.476, 1.044], [-6.262, 8.855, 3.131], [-6.262, 2.952, 3.131], [-10.436, 8.855, 3.131], [-2.087, 2.952, 3.131], [-8.349, 4.428, 3.131], [-4.174, 4.428, 3.131], [-8.349, 10.331, 3.131], [0.0, 4.428, 3.131], [-8.349, 5.904, 5.218], [-4.174, 5.904, 5.218], [-12.524, 5.904, 5.218], [0.0, 5.904, 5.218], [-6.262, 7.38, 5.218], [-2.087, 7.38, 5.218], [-10.436, 7.38, 5.218], [-2.087, 1.476, 5.218], [-8.323, 4.275, 7.125], [-6.338, 8.959, 7.151], [-4.164, 4.444, 7.27], [-2.013, 8.766, 7.321], [-2.108, 2.883, 7.366], [-10.408, 8.837, 7.382], [-8.375, 10.414, 7.37], [-0.046, 4.429, 7.443], [-6.464, 7.295, 9.042], [-4.268, 5.944, 9.33], [-8.092, 5.266, 9.392], [-10.058, 7.492, 9.583], [-2.461, 1.787, 9.729], [-0.88, 5.303, 9.816], [-8.162, 10.736, 9.937], [-1.905, 8.052, 9.997], [0.062, 1.871, 10.302], [-7.397, 7.994, 10.862], [-4.704, 4.175, 11.402], [0.872, 4.188, 11.44], [-5.963, 10.097, 11.475], [-9.446, 8.986, 11.899], [2.418, 6.185, 11.913], [-2.455, 3.152, 11.928], [-3.049, 6.153, 11.945], [-3.738, 9.136, 11.989], [-8.692, 6.204, 12.023], [-4.72, 7.288, 12.55], [0.749, 7.259, 12.612], [-10.404, 7.233, 12.65], [-6.574, 8.307, 13.245], [-11.463, 5.41, 13.285], [-5.846, 5.449, 13.284], [-0.31, 5.426, 13.304], [-0.988, 8.306, 13.304], [0.349, 2.39, 13.324], [-8.405, 9.395, 13.838], [-0.724, 0.539, 13.847], [-1.442, 3.505, 13.859], [-6.986, 3.525, 13.861], [-2.076, 6.473, 13.874], [-7.649, 6.461, 13.88], [-2.493, 1.629, 14.546], [-3.882, 7.531, 14.537], [-9.463, 7.542, 14.572], [2.447, 4.592, 14.711], [-3.106, 4.61, 14.704], [-8.69, 4.604, 14.716], [1.303, 2.704, 15.265], [-5.625, 8.623, 15.251], [-4.257, 2.712, 15.241], [0.575, 5.658, 15.264], [-10.572, 5.652, 15.251], [-4.986, 5.673, 15.237], [-0.434, 3.832, 15.885], [-7.388, 9.729, 15.868], [-6.003, 3.849, 15.856], [0.25, 0.835, 15.933], [-6.696, 6.767, 15.914], [-1.13, 6.752, 15.931], [-2.264, 4.862, 16.623], [3.301, 4.85, 16.626], [-7.831, 4.866, 16.619], [-3.428, 2.97, 17.296], [-10.381, 8.871, 17.32], [-4.82, 8.879, 17.311], [1.445, 5.866, 17.354], [-9.691, 5.872, 17.352], [-4.125, 5.876, 17.336], [0.458, 4.049, 17.988], [-6.51, 9.952, 17.971], [-5.119, 4.053, 17.954], [-0.283, 7.005, 17.982], [-11.415, 7.001, 17.993], [-5.854, 7.008, 17.978], [-1.4, 5.11, 18.524], [-8.358, 11.01, 18.533], [-6.968, 5.118, 18.517], [-0.58, 2.195, 18.786], [-7.544, 8.106, 18.789], [-1.982, 8.11, 18.763], [2.48, 6.203, 19.34], [-8.659, 6.209, 19.332], [-3.1, 6.213, 19.304], [-2.44, 3.257, 19.317], [-9.39, 9.163, 19.361], [-3.84, 9.168, 19.322], [0.748, 7.341, 19.95], [-10.385, 7.344, 19.978], [-4.83, 7.349, 19.951], [1.448, 4.342, 20.021], [-5.529, 10.251, 20.003], [-4.131, 4.345, 19.976], [-1.113, 8.368, 20.667], [0.293, 2.442, 20.696], [-6.679, 8.36, 20.699], [-2.25, 6.482, 21.343], [-0.841, 0.557, 21.411], [-7.814, 6.478, 21.387], [-1.543, 3.459, 21.402], [-8.508, 9.379, 21.475], [-7.137, 3.478, 21.414], [-2.56, 1.647, 22.047], [-9.498, 7.547, 22.106], [-3.959, 7.551, 22.044], [-3.317, 4.603, 21.993], [2.289, 4.599, 22.102], [-8.883, 4.608, 22.05]]}, "structure_relaxed_in_r2scan": {"lattice_angstrom": [[4.174, 5.904, 0.0], [-12.523, 5.904, 0.0], [0.166, 0.337, 40.947]], "species": ["Nb", "Nb", "Nb", "Nb", "Nb", "Nb", "C", "C", "C", "C", "C", "C", "Nb", "Nb", "Nb", "Nb", "Nb", "Nb", "C", "C", "C", "Nb", "Nb", "Nb", "Nb", "Nb", "Nb", "P", "P", "Nb", "In", "In", "P", "In", "P", "In", "P", "In", "P", "In", "P", "In", "In", "P", "In", "In", "P", "P", "In", "In", "P", "P", "In", "P", "In", "P", "P", "In", "P", "In", "In", "In", "In", "In", "In", "P", "P", "P", "P", "In", "In", "In", "In", "P", "P", "P", "P", "In", "In", "In", "In", "P", "P", "P", "P", "In", "In", "In", "In", "P", "P", "P", "P", "In", "In", "In", "In", "P", "P", "P", "P", "In", "In", "In", "In", "P", "P", "P", "P", "P", "In", "P", "In", "In", "In", "P", "P", "P", "In", "In", "P", "P", "In", "In", "In", "In", "P", "P", "P", "P", "Nb", "Nb", "Nb", "Nb", "Nb", "Nb", "C", "C", "C", "Nb", "Nb", "Nb", "Nb", "Nb", "Nb", "C", "C", "C", "C", "C", "C", "Nb", "Nb", "Nb", "Nb", "Nb", "Nb", "C", "C", "C", "C", "C", "C", "Nb", "Nb", "Nb", "Nb", "Nb", "Nb", "C", "C", "C", "Nb", "Nb", "Nb", "Nb", "Nb", "Nb", "C", "C", "C", "C", "C", "C", "Nb", "Nb", "Nb", "Nb", "Nb", "Nb", "C", "C", "C", "C", "C", "C", "Nb", "Nb", "Nb", "Nb", "Nb", "Nb", "C", "C", "C", "Nb", "Nb", "Nb", "Nb", "Nb", "Nb", "C", "C", "C", "C", "C", "C"], "cartesian_positions_angstrom": [[-4.594, 2.431, -18.402], [1.014, 2.426, -18.358], [-5.97, 8.333, -18.328], [0.368, 5.405, -18.207], [-10.775, 5.386, -18.118], [-5.196, 5.407, -18.157], [-6.302, 3.512, -17.584], [-1.423, 6.473, -17.554], [-0.689, 3.518, -17.532], [-7.004, 6.466, -17.464], [-0.072, 0.564, -17.466], [-7.638, 9.427, -17.4], [-2.49, 4.598, -17.064], [-8.098, 4.62, -16.974], [-1.912, 1.593, -16.904], [3.057, 4.635, -16.868], [-3.194, 7.506, -16.938], [-8.754, 7.506, -16.832], [-4.306, 5.597, -16.264], [1.232, 5.656, -16.263], [-9.919, 5.677, -16.206], [0.266, 3.83, -15.67], [-5.578, 3.812, -15.584], [-0.521, 6.714, -15.6], [-11.684, 6.73, -15.575], [-6.605, 9.719, -15.478], [-5.897, 6.778, -15.539], [-3.262, 2.942, -15.185], [-4.211, 8.796, -14.996], [-3.193, 5.302, -14.469], [-8.484, 5.657, -14.187], [-9.96, 8.695, -14.193], [-8.359, 10.847, -14.038], [-1.157, 2.212, -13.692], [-0.784, 4.998, -13.679], [-2.092, 8.281, -13.35], [-5.4, 5.402, -13.368], [-6.882, 8.11, -12.882], [-10.647, 7.639, -11.666], [-8.325, 11.731, -11.475], [-2.098, 1.39, -11.483], [-0.071, 5.876, -11.393], [-8.548, 6.208, -11.416], [-2.226, 7.273, -11.133], [-4.65, 6.359, -10.995], [-6.037, 8.614, -9.597], [-8.189, 10.156, -9.475], [-8.373, 4.564, -9.458], [-2.06, 2.956, -9.43], [2.112, 2.942, -9.438], [-4.167, 4.441, -9.363], [0.027, 4.421, -9.331], [-6.294, 3.097, -9.288], [-6.254, 7.39, -7.312], [-8.307, 11.732, -7.379], [-2.051, 1.456, -7.34], [-10.448, 7.392, -7.324], [-8.361, 5.931, -7.29], [-2.109, 7.405, -7.286], [-0.007, 5.944, -7.282], [-4.181, 5.904, -7.267], [-6.262, 8.855, -5.218], [-6.262, 2.952, -5.218], [-10.436, 8.855, -5.218], [-2.087, 2.952, -5.218], [-8.349, 4.428, -5.218], [-4.174, 4.428, -5.218], [-8.349, 10.331, -5.218], [0.0, 4.428, -5.218], [-8.349, 5.904, -3.131], [-4.174, 5.904, -3.131], [-12.524, 5.904, -3.131], [0.0, 5.904, -3.131], [-6.262, 7.38, -3.131], [-2.087, 7.38, -3.131], [-10.436, 7.38, -3.131], [-2.087, 1.476, -3.131], [-6.262, 8.855, -1.044], [-6.262, 2.952, -1.044], [-10.436, 8.855, -1.044], [-2.087, 2.952, -1.044], [-8.349, 4.428, -1.044], [-4.174, 4.428, -1.044], [-8.349, 10.331, -1.044], [0.0, 4.428, -1.044], [-8.349, 5.904, 1.044], [-4.174, 5.904, 1.044], [-12.524, 5.904, 1.044], [0.0, 5.904, 1.044], [-6.262, 7.38, 1.044], [-2.087, 7.38, 1.044], [-10.436, 7.38, 1.044], [-2.087, 1.476, 1.044], [-6.262, 8.855, 3.131], [-6.262, 2.952, 3.131], [-10.436, 8.855, 3.131], [-2.087, 2.952, 3.131], [-8.349, 4.428, 3.131], [-4.174, 4.428, 3.131], [-8.349, 10.331, 3.131], [0.0, 4.428, 3.131], [-8.349, 5.904, 5.218], [-4.174, 5.904, 5.218], [-12.524, 5.904, 5.218], [0.0, 5.904, 5.218], [-6.262, 7.38, 5.218], [-2.087, 7.38, 5.218], [-10.436, 7.38, 5.218], [-2.087, 1.476, 5.218], [-8.308, 4.262, 7.132], [-6.338, 8.956, 7.161], [-4.129, 4.458, 7.276], [-1.963, 8.756, 7.329], [-2.047, 2.912, 7.345], [-10.414, 8.788, 7.417], [-8.396, 10.391, 7.352], [-0.012, 4.47, 7.461], [-6.527, 7.247, 9.03], [-4.304, 5.99, 9.307], [-7.978, 5.104, 9.455], [-10.082, 7.334, 9.57], [-2.359, 1.844, 9.725], [-1.007, 5.27, 9.824], [-8.136, 10.768, 9.884], [-1.989, 8.129, 10.041], [0.108, 1.896, 10.337], [-7.429, 7.908, 10.879], [-4.635, 4.217, 11.398], [0.847, 4.179, 11.449], [-6.04, 10.166, 11.445], [-9.413, 9.05, 11.924], [2.404, 6.174, 11.93], [-2.399, 3.196, 11.953], [-3.076, 6.153, 11.944], [-3.84, 9.216, 12.002], [-8.721, 6.209, 12.06], [-4.711, 7.339, 12.598], [0.788, 7.319, 12.669], [-10.38, 7.292, 12.724], [-6.572, 8.36, 13.248], [-11.465, 5.441, 13.285], [-5.836, 5.477, 13.279], [-0.283, 5.466, 13.299], [-0.978, 8.392, 13.286], [0.37, 2.45, 13.348], [-8.436, 9.418, 13.874], [-0.722, 0.587, 13.858], [-1.459, 3.534, 13.896], [-7.029, 3.55, 13.869], [-2.064, 6.519, 13.862], [-7.655, 6.499, 13.905], [-2.497, 1.665, 14.566], [-3.878, 7.572, 14.536], [-9.477, 7.57, 14.61], [2.424, 4.623, 14.752], [-3.13, 4.647, 14.732], [-8.718, 4.629, 14.77], [1.302, 2.748, 15.285], [-5.624, 8.658, 15.269], [-4.262, 2.756, 15.239], [0.573, 5.706, 15.263], [-10.585, 5.687, 15.259], [-4.997, 5.713, 15.239], [-0.436, 3.884, 15.885], [-7.398, 9.771, 15.873], [-5.994, 3.896, 15.868], [0.262, 0.876, 15.954], [-6.688, 6.807, 15.918], [-1.121, 6.799, 15.928], [-2.277, 4.91, 16.635], [3.295, 4.902, 16.646], [-7.835, 4.902, 16.642], [-3.442, 3.005, 17.304], [-10.402, 8.906, 17.326], [-4.842, 8.915, 17.331], [1.427, 5.895, 17.379], [-9.702, 5.906, 17.387], [-4.14, 5.904, 17.358], [0.438, 4.082, 17.996], [-6.523, 9.989, 17.997], [-5.13, 4.092, 17.964], [-0.289, 7.049, 17.983], [-11.42, 7.042, 18.011], [-5.857, 7.049, 17.993], [-1.414, 5.15, 18.518], [-8.369, 11.048, 18.541], [-6.979, 5.157, 18.526], [-0.577, 2.239, 18.806], [-7.54, 8.151, 18.812], [-1.977, 8.148, 18.78], [2.475, 6.245, 19.345], [-8.658, 6.252, 19.346], [-3.105, 6.252, 19.307], [-2.436, 3.298, 19.318], [-9.384, 9.206, 19.367], [-3.833, 9.213, 19.327], [0.749, 7.384, 19.952], [-10.375, 7.392, 19.969], [-4.823, 7.393, 19.953], [1.457, 4.384, 20.018], [-5.51, 10.295, 20.025], [-4.119, 4.386, 19.981], [-1.115, 8.403, 20.667], [0.292, 2.478, 20.699], [-6.673, 8.393, 20.713], [-2.253, 6.507, 21.34], [-0.858, 0.595, 21.414], [-7.829, 6.528, 21.401], [-1.551, 3.492, 21.409], [-8.5, 9.418, 21.492], [-7.141, 3.51, 21.423], [-2.556, 1.693, 22.05], [-9.499, 7.6, 22.114], [-3.943, 7.602, 22.046], [-3.307, 4.644, 22.004], [2.297, 4.642, 22.099], [-8.87, 4.65, 22.059]]}}, {"contact_face": "(20-1)", "contact_strains_percent": [4.1, -4.7], "area_angstrom2": 98.6, "formula": "C44In49Nb62P49", "electron_barrier_eV": 0.11, "hole_barrier_eV": 1.23, "interface_energy_J_per_m2": 1.36, "k_mesh": [4, 2, 1], "largest_force_eV_per_angstrom": 0.074, "relaxation_settled": true, "thickest_mixed_layer_angstrom": 1.0, "contact_atoms": 106, "contact_atoms_over_3.6_angstrom_from_the_semiconductors": 67, "structure_from_the_learned_potential": {"lattice_angstrom": [[4.174, 5.904, 0.0], [-12.523, 5.904, 0.0], [-5.012, 4.357, 39.357]], "species": ["Nb", "Nb", "Nb", "Nb", "Nb", "Nb", "C", "C", "C", "C", "C", "C", "Nb", "Nb", "Nb", "Nb", "Nb", "Nb", "C", "C", "C", "C", "Nb", "Nb", "Nb", "Nb", "Nb", "Nb", "P", "P", "Nb", "In", "In", "In", "In", "P", "P", "In", "In", "P", "P", "P", "In", "In", "In", "P", "P", "P", "In", "In", "In", "P", "P", "In", "In", "In", "In", "In", "P", "P", "P", "P", "In", "In", "In", "In", "P", "P", "P", "P", "In", "In", "In", "In", "P", "P", "P", "P", "In", "In", "In", "In", "P", "P", "P", "P", "In", "In", "In", "In", "P", "P", "P", "P", "In", "In", "In", "In", "P", "P", "P", "P", "In", "P", "In", "P", "In", "P", "P", "In", "P", "In", "P", "In", "In", "P", "In", "P", "In", "P", "In", "P", "P", "In", "Nb", "P", "In", "P", "Nb", "Nb", "Nb", "Nb", "Nb", "Nb", "C", "C", "C", "C", "Nb", "Nb", "Nb", "Nb", "Nb", "Nb", "C", "C", "C", "C", "C", "C", "Nb", "Nb", "Nb", "Nb", "Nb", "Nb", "C", "C", "C", "C", "Nb", "Nb", "Nb", "Nb", "Nb", "Nb", "C", "C", "C", "C", "C", "C", "Nb", "Nb", "Nb", "Nb", "Nb", "Nb", "C", "C", "C", "C", "Nb", "Nb", "Nb", "Nb", "Nb", "Nb", "C", "C", "C", "C", "C", "C", "Nb", "Nb", "Nb", "Nb", "Nb", "Nb", "C", "C", "C", "C"], "cartesian_positions_angstrom": [[-1.024, 7.997, -16.424], [-7.279, 10.955, -16.43], [-5.901, 5.008, -16.346], [-6.58, 8.065, -16.367], [-0.312, 5.105, -16.317], [0.366, 2.054, -16.263], [-10.432, 6.916, -15.656], [-5.557, 9.836, -15.614], [0.727, 6.888, -15.595], [-4.187, 3.959, -15.594], [-4.86, 6.898, -15.63], [1.421, 3.96, -15.591], [-9.313, 8.712, -15.138], [-3.021, 5.775, -15.05], [2.506, 5.864, -15.051], [-3.761, 8.839, -15.013], [-8.676, 5.816, -14.908], [-2.428, 2.889, -14.794], [-7.611, 7.667, -14.423], [-0.583, 1.743, -14.292], [-1.303, 4.72, -14.269], [-6.952, 4.758, -14.236], [-5.946, 6.588, -13.813], [-5.247, 3.62, -13.72], [-0.318, 6.594, -13.723], [-6.657, 9.503, -13.732], [0.383, 3.624, -13.731], [-11.268, 6.634, -13.632], [-2.615, 7.486, -13.044], [-3.412, 2.731, -12.447], [-1.399, 1.493, -12.32], [-8.848, 7.774, -12.284], [-8.997, 4.854, -12.016], [-8.618, 10.724, -11.914], [-4.228, 5.667, -11.702], [-6.238, 7.924, -11.695], [0.819, 2.29, -11.571], [0.876, 5.433, -11.336], [-1.946, 2.75, -9.712], [-8.384, 4.441, -9.526], [-4.002, 4.48, -9.433], [-8.415, 10.156, -9.361], [-6.275, 8.79, -9.278], [1.917, 2.912, -9.231], [-6.191, 3.243, -9.248], [-0.066, 4.512, -9.19], [-2.059, 1.564, -7.365], [-2.068, 7.449, -7.366], [4.079, 5.848, -7.34], [-8.364, 5.885, -7.328], [-4.104, 5.896, -7.303], [-10.489, 7.26, -7.263], [-6.232, 7.294, -7.261], [0.056, 6.014, -7.21], [-6.262, 8.855, -5.218], [-6.262, 2.952, -5.218], [-10.436, 8.855, -5.218], [-2.087, 2.952, -5.218], [-8.349, 4.428, -5.218], [-4.174, 4.428, -5.218], [-8.349, 10.331, -5.218], [0.0, 4.428, -5.218], [-8.349, 5.904, -3.131], [-4.174, 5.904, -3.131], [-12.524, 5.904, -3.131], [0.0, 5.904, -3.131], [-6.262, 7.38, -3.131], [-2.087, 7.38, -3.131], [-10.436, 7.38, -3.131], [-2.087, 1.476, -3.131], [-6.262, 8.855, -1.044], [-6.262, 2.952, -1.044], [-10.436, 8.855, -1.044], [-2.087, 2.952, -1.044], [-8.349, 4.428, -1.044], [-4.174, 4.428, -1.044], [-8.349, 10.331, -1.044], [0.0, 4.428, -1.044], [-8.349, 5.904, 1.044], [-4.174, 5.904, 1.044], [-12.524, 5.904, 1.044], [0.0, 5.904, 1.044], [-6.262, 7.38, 1.044], [-2.087, 7.38, 1.044], [-10.436, 7.38, 1.044], [-2.087, 1.476, 1.044], [-6.262, 8.855, 3.131], [-6.262, 2.952, 3.131], [-10.436, 8.855, 3.131], [-2.087, 2.952, 3.131], [-8.349, 4.428, 3.131], [-4.174, 4.428, 3.131], [-8.349, 10.331, 3.131], [0.0, 4.428, 3.131], [-8.349, 5.904, 5.218], [-4.174, 5.904, 5.218], [-12.524, 5.904, 5.218], [0.0, 5.904, 5.218], [-6.262, 7.38, 5.218], [-2.087, 7.38, 5.218], [-10.436, 7.38, 5.218], [-2.087, 1.476, 5.218], [2.051, 3.102, 7.143], [-8.324, 10.316, 7.256], [-2.096, 2.941, 7.274], [-0.061, 4.476, 7.322], [-6.277, 8.796, 7.349], [-4.161, 4.435, 7.344], [-8.337, 4.343, 7.346], [-2.034, 8.788, 7.406], [-10.492, 7.449, 9.092], [-0.008, 0.04, 9.263], [-2.15, 1.385, 9.296], [-4.144, 5.999, 9.356], [-8.504, 5.842, 9.393], [-6.37, 7.305, 9.472], [-0.095, 5.787, 9.51], [-2.07, 7.501, 9.715], [-2.011, 3.009, 11.227], [-7.65, 10.572, 11.375], [-10.293, 8.294, 11.379], [-9.614, 5.091, 11.684], [-4.248, 5.192, 11.806], [-5.905, 8.044, 11.88], [-1.55, 5.818, 12.096], [0.663, 4.851, 12.315], [-1.964, 8.82, 12.346], [4.064, 5.828, 13.073], [1.775, 6.785, 13.611], [-3.872, 6.793, 13.659], [-3.121, 3.794, 13.68], [-4.4, 9.768, 13.672], [2.523, 3.863, 13.676], [-9.27, 6.754, 13.708], [-2.102, 5.675, 14.18], [-7.574, 5.701, 14.219], [-8.292, 8.61, 14.218], [-1.369, 2.731, 14.21], [-0.271, 4.575, 14.687], [-6.568, 7.545, 14.845], [-1.019, 7.476, 14.936], [0.337, 1.683, 14.962], [-7.299, 10.42, 15.0], [-5.913, 4.663, 15.012], [-10.338, 6.469, 15.532], [-4.127, 3.5, 15.557], [0.761, 6.466, 15.495], [1.476, 3.503, 15.528], [-5.477, 9.431, 15.541], [-4.787, 6.446, 15.582], [-3.042, 5.4, 16.196], [-2.375, 2.348, 16.238], [-9.319, 8.361, 16.26], [-8.626, 5.309, 16.281], [2.502, 5.38, 16.35], [-3.752, 8.32, 16.366], [-1.917, 7.241, 16.886], [-8.179, 10.21, 16.92], [-0.523, 1.379, 16.893], [-6.78, 4.331, 16.916], [-4.968, 3.253, 17.508], [-11.22, 6.222, 17.499], [0.579, 3.209, 17.627], [-5.678, 6.164, 17.655], [-0.124, 6.266, 17.63], [-6.381, 9.224, 17.664], [-3.948, 5.113, 18.267], [-10.217, 8.072, 18.286], [-4.626, 8.062, 18.3], [1.631, 5.107, 18.283], [-3.236, 2.138, 18.29], [-9.502, 5.098, 18.319], [-2.862, 6.88, 18.896], [-9.125, 9.841, 18.913], [-7.739, 4.078, 18.923], [-1.479, 1.125, 18.903], [-2.199, 4.005, 19.047], [-8.461, 6.966, 19.072], [-6.636, 5.904, 19.651], [-0.371, 2.948, 19.629], [-1.064, 5.911, 19.622], [-7.332, 8.868, 19.655], [-5.507, 7.811, 20.228], [0.757, 4.857, 20.208], [0.042, 7.744, 20.351], [-6.222, 10.695, 20.377], [-4.842, 4.933, 20.382], [-11.105, 7.88, 20.372], [-4.468, 9.676, 20.982], [1.809, 6.722, 20.952], [-9.337, 6.71, 21.001], [-3.075, 3.753, 20.982], [-3.757, 6.7, 21.007], [2.512, 3.746, 21.003], [-7.582, 5.546, 21.64], [-1.314, 2.596, 21.624], [-8.283, 8.608, 21.653], [-2.023, 5.654, 21.613], [-2.745, 8.558, 21.755], [3.53, 5.609, 21.781], [-7.172, 10.437, 22.382], [-0.913, 7.489, 22.333], [-5.785, 4.577, 22.39], [0.469, 1.609, 22.39]]}, "structure_relaxed_in_r2scan": {"lattice_angstrom": [[4.174, 5.904, 0.0], [-12.523, 5.904, 0.0], [-5.057, 4.304, 39.382]], "species": ["Nb", "Nb", "Nb", "Nb", "Nb", "Nb", "C", "C", "C", "C", "C", "C", "Nb", "Nb", "Nb", "Nb", "Nb", "Nb", "C", "C", "C", "C", "Nb", "Nb", "Nb", "Nb", "Nb", "Nb", "P", "P", "Nb", "In", "In", "In", "In", "P", "P", "In", "In", "P", "P", "P", "In", "In", "In", "P", "P", "P", "In", "In", "In", "P", "P", "In", "In", "In", "In", "In", "P", "P", "P", "P", "In", "In", "In", "In", "P", "P", "P", "P", "In", "In", "In", "In", "P", "P", "P", "P", "In", "In", "In", "In", "P", "P", "P", "P", "In", "In", "In", "In", "P", "P", "P", "P", "In", "In", "In", "In", "P", "P", "P", "P", "In", "P", "In", "P", "In", "P", "P", "In", "P", "In", "P", "In", "In", "P", "In", "P", "In", "P", "In", "P", "P", "In", "Nb", "P", "In", "P", "Nb", "Nb", "Nb", "Nb", "Nb", "Nb", "C", "C", "C", "C", "Nb", "Nb", "Nb", "Nb", "Nb", "Nb", "C", "C", "C", "C", "C", "C", "Nb", "Nb", "Nb", "Nb", "Nb", "Nb", "C", "C", "C", "C", "Nb", "Nb", "Nb", "Nb", "Nb", "Nb", "C", "C", "C", "C", "C", "C", "Nb", "Nb", "Nb", "Nb", "Nb", "Nb", "C", "C", "C", "C", "Nb", "Nb", "Nb", "Nb", "Nb", "Nb", "C", "C", "C", "C", "C", "C", "Nb", "Nb", "Nb", "Nb", "Nb", "Nb", "C", "C", "C", "C"], "cartesian_positions_angstrom": [[-1.024, 8.038, -16.458], [-7.28, 11.006, -16.473], [-5.879, 5.05, -16.366], [-6.566, 8.132, -16.374], [-0.28, 5.178, -16.309], [0.389, 2.101, -16.282], [-10.414, 6.967, -15.698], [-5.542, 9.885, -15.624], [0.756, 6.946, -15.634], [-4.16, 4.025, -15.637], [-4.853, 6.953, -15.662], [1.435, 4.009, -15.607], [-9.302, 8.744, -15.152], [-2.998, 5.842, -15.075], [2.538, 5.924, -15.088], [-3.726, 8.897, -15.056], [-8.677, 5.832, -14.949], [-2.413, 2.932, -14.86], [-7.591, 7.719, -14.482], [-0.561, 1.805, -14.319], [-1.273, 4.786, -14.315], [-6.894, 4.842, -14.344], [-5.942, 6.658, -13.836], [-5.222, 3.674, -13.77], [-0.301, 6.675, -13.737], [-6.672, 9.626, -13.747], [0.403, 3.693, -13.748], [-11.224, 6.698, -13.628], [-2.603, 7.575, -13.106], [-3.368, 2.812, -12.529], [-1.398, 1.55, -12.357], [-8.832, 7.89, -12.304], [-9.134, 5.009, -11.964], [-8.546, 10.865, -11.801], [-4.202, 5.639, -11.769], [-6.218, 8.026, -11.74], [0.839, 2.302, -11.562], [0.929, 5.465, -11.375], [-1.944, 2.728, -9.721], [-8.415, 4.452, -9.529], [-3.995, 4.49, -9.466], [-8.421, 10.103, -9.328], [-6.264, 8.756, -9.274], [1.863, 2.93, -9.215], [-6.197, 3.287, -9.207], [-0.1, 4.54, -9.241], [-2.073, 1.561, -7.353], [-2.075, 7.445, -7.349], [4.06, 5.843, -7.349], [-8.383, 5.89, -7.338], [-4.1, 5.88, -7.319], [-10.509, 7.264, -7.251], [-6.234, 7.276, -7.25], [0.051, 5.997, -7.235], [-6.262, 8.855, -5.218], [-6.262, 2.952, -5.218], [-10.436, 8.855, -5.218], [-2.087, 2.952, -5.218], [-8.349, 4.428, -5.218], [-4.174, 4.428, -5.218], [-8.349, 10.331, -5.218], [0.0, 4.428, -5.218], [-8.349, 5.904, -3.131], [-4.174, 5.904, -3.131], [-12.524, 5.904, -3.131], [0.0, 5.904, -3.131], [-6.262, 7.38, -3.131], [-2.087, 7.38, -3.131], [-10.436, 7.38, -3.131], [-2.087, 1.476, -3.131], [-6.262, 8.855, -1.044], [-6.262, 2.952, -1.044], [-10.436, 8.855, -1.044], [-2.087, 2.952, -1.044], [-8.349, 4.428, -1.044], [-4.174, 4.428, -1.044], [-8.349, 10.331, -1.044], [0.0, 4.428, -1.044], [-8.349, 5.904, 1.044], [-4.174, 5.904, 1.044], [-12.524, 5.904, 1.044], [0.0, 5.904, 1.044], [-6.262, 7.38, 1.044], [-2.087, 7.38, 1.044], [-10.436, 7.38, 1.044], [-2.087, 1.476, 1.044], [-6.262, 8.855, 3.131], [-6.262, 2.952, 3.131], [-10.436, 8.855, 3.131], [-2.087, 2.952, 3.131], [-8.349, 4.428, 3.131], [-4.174, 4.428, 3.131], [-8.349, 10.331, 3.131], [0.0, 4.428, 3.131], [-8.349, 5.904, 5.218], [-4.174, 5.904, 5.218], [-12.524, 5.904, 5.218], [0.0, 5.904, 5.218], [-6.262, 7.38, 5.218], [-2.087, 7.38, 5.218], [-10.436, 7.38, 5.218], [-2.087, 1.476, 5.218], [2.055, 3.09, 7.171], [-8.321, 10.309, 7.243], [-2.099, 2.922, 7.294], [-0.065, 4.46, 7.298], [-6.266, 8.794, 7.368], [-4.14, 4.467, 7.368], [-8.33, 4.348, 7.32], [-2.015, 8.807, 7.412], [-10.501, 7.411, 9.093], [-0.015, 0.001, 9.282], [-2.162, 1.356, 9.305], [-4.122, 6.033, 9.422], [-8.478, 5.826, 9.398], [-6.361, 7.32, 9.484], [-0.16, 5.786, 9.486], [-2.069, 7.603, 9.755], [-2.033, 3.02, 11.201], [-7.6, 10.55, 11.389], [-10.255, 8.289, 11.381], [-9.534, 5.143, 11.701], [-4.315, 5.099, 11.822], [-6.092, 8.123, 11.924], [-1.556, 5.794, 12.091], [0.636, 4.844, 12.371], [-1.862, 8.776, 12.276], [4.039, 5.747, 13.086], [1.766, 6.807, 13.595], [-3.895, 6.814, 13.616], [-3.103, 3.801, 13.712], [-4.343, 9.741, 13.665], [2.495, 3.85, 13.693], [-9.23, 6.754, 13.714], [-2.102, 5.683, 14.188], [-7.562, 5.682, 14.269], [-8.291, 8.607, 14.227], [-1.377, 2.733, 14.273], [-0.266, 4.596, 14.729], [-6.564, 7.551, 14.869], [-1.025, 7.489, 14.94], [0.332, 1.661, 14.934], [-7.291, 10.414, 14.986], [-5.873, 4.679, 15.02], [-10.318, 6.472, 15.534], [-4.1, 3.507, 15.57], [0.765, 6.48, 15.499], [1.465, 3.484, 15.545], [-5.45, 9.442, 15.505], [-4.761, 6.458, 15.583], [-3.033, 5.429, 16.191], [-2.375, 2.329, 16.217], [-9.309, 8.368, 16.249], [-8.599, 5.305, 16.271], [2.544, 5.392, 16.354], [-3.719, 8.324, 16.381], [-1.902, 7.253, 16.899], [-8.158, 10.22, 16.923], [-0.509, 1.384, 16.896], [-6.755, 4.341, 16.939], [-4.943, 3.265, 17.505], [-11.196, 6.219, 17.484], [0.595, 3.184, 17.622], [-5.659, 6.159, 17.657], [-0.11, 6.281, 17.617], [-6.363, 9.236, 17.652], [-3.931, 5.127, 18.281], [-10.203, 8.072, 18.288], [-4.608, 8.074, 18.298], [1.642, 5.113, 18.268], [-3.232, 2.144, 18.293], [-9.496, 5.106, 18.317], [-2.858, 6.882, 18.905], [-9.124, 9.836, 18.896], [-7.739, 4.104, 18.926], [-1.481, 1.142, 18.894], [-2.206, 4.012, 19.083], [-8.463, 6.973, 19.1], [-6.644, 5.905, 19.647], [-0.382, 2.945, 19.625], [-1.062, 5.916, 19.616], [-7.33, 8.878, 19.648], [-5.504, 7.81, 20.193], [0.749, 4.855, 20.168], [0.028, 7.724, 20.342], [-6.229, 10.677, 20.378], [-4.853, 4.947, 20.392], [-11.11, 7.898, 20.385], [-4.482, 9.677, 20.985], [1.792, 6.72, 20.947], [-9.357, 6.709, 21.002], [-3.1, 3.75, 20.983], [-3.777, 6.701, 20.996], [2.494, 3.75, 20.978], [-7.607, 5.545, 21.646], [-1.34, 2.584, 21.623], [-8.302, 8.632, 21.645], [-2.044, 5.67, 21.611], [-2.783, 8.551, 21.777], [3.492, 5.602, 21.785], [-7.197, 10.434, 22.366], [-0.939, 7.484, 22.314], [-5.804, 4.58, 22.368], [0.445, 1.6, 22.362]]}}], "notes_on_the_results": {"notes": ["the search could add or remove atoms at the chemical potentials given, as if from a reservoir, and the interface energy includes what that gained; had the two crystals been their only source, with pure elements left over, the same cells would give 1.87 J/m², or less if those elements reacted in turn"]}, "run_times": ["structure search with the learned potential PET-MAD, 3 runs (110 to 217 atoms): 655 to 1,090 s each on 16 vCPUs (AMD EPYC).", "r²SCAN relaxation in our DFT code, 2 runs (204 to 217 atoms): 427 to 687 s each on 16 vCPUs (AMD EPYC).", "r²SCAN single point in our DFT code (217 atoms): 183 s on 60 vCPUs (AMD EPYC).", "r²SCAN single point in our DFT code (204 atoms): 149 s on 60 vCPUs (AMD EPYC)."]}